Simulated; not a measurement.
{"formula": "LaCo2Ni3", "space_group": "Cmmm", "property": "magnetic ground state among collinear orders", "method": {"name": "r²SCAN", "program": "dft", "known_error": "On metals of V to Ni other than oxides and halides in our tests, it told rightly whether a magnet has a net moment or is an antiferromagnet in 82 of 96, made strong magnets' net moments 14% too large on average, and gave moments to 13 of 22 that have no magnetic order. Its competing phases and elements may have used any of our builds. Put on one zero, their energies agreed within 0.13 meV per atom in nine of ten, but about one magnetic run in fifty ended in another state."}, "notes": ["The moments are spins alone, and a site's is that within a sphere whose radius is about 0.4 of its atom's shortest bond.", "A label such as Ni1 counts that element's sites, in the structure's order.", "Moments that are too large can reverse the polarisation's sign, as they do in iron.", "r²SCAN puts the magnetic metals Cr, Fe and Co too low in energy beside many of their compounds, so one that has been made can seem unstable, most of all where that element is among its competing phases.", "In our tests r²SCAN made most magnetic metals' net moments too large, a few by over half. A weak moment can be several times too large, and even a large one may not be real."], "caution": "Some of these results are doubtful; see the notes after them.", "values": {"magnetic_order": "ferromagnetic", "kind_of_order_is_decided_in_this_method": true, "net_moment_μB_per_formula_unit": 4.39, "magnetisation_T": 0.59, "site_moments_μB": {"La": -0.16, "Co": 1.87, "Ni1": 0.39, "Ni2": 0.57}, "spin_polarisation_at_fermi_level_percent": -46, "list_of_orders": [{"order": "parallel spins", "energy_meV_per_magnetic_atom": 0}, {"order": "spins opposed in none of the Co–Co pairs at 2.40 Å, none at 3.98 Å and half at 4.55 Å", "energy_meV_per_magnetic_atom": 8.2}, {"order": "spins opposed in none of the Co–Co pairs at 2.40 Å, none at 3.98 Å and all at 4.55 Å", "energy_meV_per_magnetic_atom": 10.3}, {"order": "spins opposed in none of the Co–Co pairs at 2.40 Å, all at 3.98 Å and all at 4.55 Å", "energy_meV_per_magnetic_atom": 75}, {"order": "spins opposed in all of the Co–Co pairs at 2.40 Å, none at 3.98 Å and all at 4.55 Å", "energy_meV_per_magnetic_atom": 152}]}, "structure": {"cell": {"a": 4.792, "b": 9.091, "c": 3.979}, "sites": [["La", "2a", 0, 0, 0], ["Co", "4f", 0.25, 0.25, 0.5], ["Ni", "2c", 0.5, 0, 0.5], ["Ni", "4i", 0, 0.3184, 0]], "relaxed_in": "r²SCAN", "starting_structure": "a guess, made by putting other elements into another crystal's structure, and relaxing or resizing it with learned potentials"}, "ground_state": {"method": "r²SCAN", "program": "dft", "energy_above_hull_meV_per_atom": 51}, "notes_on_the_results": {"notes": ["By their coarse meshes of k-points, the list's energies can be several meV off.", "The polarisation is averaged over about 0.1 eV, and is negative since it favours the minority spin.", "Learned potentials relaxed some other structures of this formula and put them higher, and DFT didn't calculate them, so one may still be lower.", "This is the lowest state found from 12 collinear starts. The list's distances and energies, per magnetic atom, are from rougher runs with fewer k-points, on the structure relaxed from parallel spins. With the two compared states relaxed and with the full k-points, the best other state of short period (spins opposed in none of the pairs at 2.40 Å, none at 3.98 Å and all at 4.55 Å) lies 10.2 meV per magnetic atom higher. An order that turns over less often, as with two layers up and two down, or unevenly, as with one spin in four, lies closer to parallel spins, at +7.9 meV per magnetic atom with the full k-points, but isn't counted as the best other state. The list leaves out further states, from +80 up. The atoms that count as magnetic here are all of the Co and 2/3 of the Ni."]}}